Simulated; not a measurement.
{"step": "SiHCl3* → SiHCl2* + Cl*", "face": "Ti₅Si₃(0001)", "about": "Part of a network of reactions for the thermal atomic layer deposition of Ti5Si3 on itself. The slab was cut from the crystal at rev-vdW-DF2's lattice (a = 7.444, c = 5.105 Å), and is 7.7 Å thick, with its lowest 53% of atoms held and Si and Ti outermost. In rev-vdW-DF2 it had the lowest surface energy of 13 endings of 3 low-index faces that aren't polar, each in its smallest cell, at chemical potentials midway between those of the film's equilibria with its two neighbouring solids. It's a magnet in rev-vdW-DF2, with up to 0.3 μB on an atom, and the learned potentials that proposed its structures take no spin. In rev-vdW-DF2's tests of this slab with Cl, CO and an adatom, a finer k-mesh than the energies' moved an energy of adsorption by up to 0.005 eV (0.2%), and more held layers by 0.08 eV (3.8%), where the percentages are of those energies' mean size. The moments lie in the slab's held underside, and the calculated crystal has none. They vary by a few μB a cell with the method and the k-mesh, at little cost in energy. r²SCAN+rVV10 would make the clean slab a stronger magnet, and 10 meV an atom lower than without spin, but that state isn't used.", "method": "Plane-wave PAW DFT in our DFT code. rev-vdW-DF2 made the structures and vibrations, from starts that learned potentials proposed, and r²SCAN+rVV10, optB88-vdW and RPBE are single points on those structures. optB88-vdW is close kin to rev-vdW-DF2, so their agreement shows little, and RPBE has no dispersion, so it binds large fragments too weakly. A star marks what is adsorbed. Each fragment is alone in its cell on a clean face, where a film that grows is crowded and rough. Energies are electronic, with no zero-point energy unless they say so. The slab is Ti54Si36, with its lowest 48 atoms held, in a cell of 1.44 nm² by 25 Å, with a dipole correction. Its k-mesh is 2×2 shifted for structures and 3×3 shifted for energies, which are extrapolated from a Gaussian smearing of 0.2 eV. Each energy had a search for lower electronic states. rev-vdW-DF2's also tested for a magnet, and the other methods have spin only where it found one. Wavenumbers are with the slab held still, so by the reduced mass the stretch of a bond to one of its atoms is too low, by up to about half where that atom is much the lighter. Reactants and products are each at their lowest found, and apart, from runs that aren't among those timed here. For a metal complex that any cycle doses, a whole silane, H2, O2, O3 and N2O, that is only among the forms in which it lands from the gas. Free molecules and solids were relaxed in rev-vdW-DF2 too, in cells and meshes of their own, and each method has one cutoff for them and the slab. Atoms count as bonded within 1.22 times the sum of their covalent radii plus 0.1 Å, and hollows of different stacking aren't told apart.", "search": "The learned potential PET-MAD began 18 scans and 40 guesses with the bonds half made, and refined the lowest, which it also tried at 24 other places. Another learned potential climbed from 32 copies of the lowest tops. DFT tried 2 of the lowest paths, and a lower one may exist. Moves between sites and conformers are taken to be faster than the step. One calculator jumped between all these structures, which is the likely cause of any warning on its trajectory's energy.", "known_errors": ["Against 15 barriers of small molecules on Ru, Rh, Ir and NiAl, derived from measurements (three are those of functionals that match molecular beams, one of them RPBE), the mean absolute error was 0.41 eV (46% of the mean size) in rev-vdW-DF2, 0.50 (55%) in r²SCAN+rVV10, 0.35 (39%) in optB88-vdW and 0.16 (18%) in RPBE. On average rev-vdW-DF2 put the 7 from the gas 0.56 eV (77%) too low, the 5 splittings on the surface 0.29 eV (31%) too low and the 3 recombinations 0.28 eV (22%) too high. In rev-vdW-DF2, 29 differences between them of over 0.2 eV (0.87 on average) were 58% off, and 86% had the right sign. So rev-vdW-DF2 missed our pass mark (0.2 eV and 25%, with differences under 50% off and 85% right in sign). RPBE met it. Trends between faces are barely tested. No measured case had a halogen, a precursor or a large ligand, or was on Mo or a silicide.", "A random 162 steps were searched again on PET-MAD alone, about three times as hard and from another seed. In rev-vdW-DF2 its top was over 0.1 eV lower (about 14% of a typical barrier) in 24, and that much higher in 11. Only 10 of the lower ones were converged saddles that lead to the products, and those were at most 0.5 eV lower.", "As a test of the program alone, VASP made r²SCAN+rVV10 single points on the same structures for 1099 steps of smaller fragments without spin. Its barriers differed from our DFT code's by a mean 0.004 eV (0.6% of their mean size), and by at most 0.03."], "outcome": "The top is a saddle that was converged on DFT's forces, with a negative curvature along its mode. DFT relaxations from its two sides gave the structures before and after it. Those could stop at 0.05 eV/Å, so either may be a shelf and no true minimum.", "top_above_the_reactants_eV": {"rev-vdW-DF2": 0.05, "r²SCAN+rVV10": 0.11, "optB88-vdW": 0.02, "RPBE": 0.17, "range": "0.15 eV, of values near zero (0.09 eV without RPBE)"}, "top_above_the_free_molecule_eV": {"rev-vdW-DF2": -2.57, "r²SCAN+rVV10": -2.57, "optB88-vdW": -2.56, "RPBE": -1.23, "range": "1.34 eV, 60% of their mean size (0.01 eV without RPBE)", "signs": "agree"}, "reaction_energy_eV": {"rev-vdW-DF2": -1.95, "r²SCAN+rVV10": -2.05, "optB88-vdW": -1.89, "RPBE": -1.64, "range": "0.41 eV, 22% of their mean size (0.16 eV without RPBE)", "signs": "agree"}, "rates": {"about": "By transition-state theory, at kT/h over the highest in free energy of the top and the two sides, with no tunnelling, diffusion or count of equivalent paths. Where two fragments meet, a constant is per site, and is to be multiplied by both coverages. The adsorbate's atoms vibrate harmonically on a rigid slab, with imaginary modes and those under 50 cm⁻¹ raised to that, which understates the entropy of what is loosely bound.", "°C": [200, 300, 400], "forward": {"rev-vdW-DF2_zero_point_change_to_the_top_eV": 0.0, "rev-vdW-DF2_prefactor_over_the_top_at_300_°C_per_s": "6.8e+12", "log10_rate_constant_per_s": {"rev-vdW-DF2": [12.3, 12.4, 12.5], "r²SCAN+rVV10": [11.6, 11.9, 12.1], "optB88-vdW": [12.6, 12.7, 12.8], "RPBE": [11.0, 11.3, 11.6], "range": [1.6, 1.4, 1.2], "range_without_RPBE": [1.0, 0.8, 0.7]}}, "backward": {"rev-vdW-DF2_zero_point_change_to_the_top_eV": 0.0, "rev-vdW-DF2_prefactor_over_the_top_at_300_°C_per_s": "2.4e+13", "log10_rate_constant_per_s": {"rev-vdW-DF2": [-8.0, -4.2, -1.6], "r²SCAN+rVV10": [-9.7, -5.6, -2.7], "optB88-vdW": [-7.0, -3.4, -0.9], "RPBE": [-6.0, -2.6, -0.2], "range": [3.7, 3.0, 2.5], "range_without_RPBE": [2.7, 2.2, 1.8]}}, "from_the_gas": {"about": "Of an ideal gas that is trapped at every collision, and then either leaves or takes this step, on 15 sites a nm².", "collisions_per_site_and_s_at_10_Pa": [6900.0, 6300.0, 5800.0], "log10_chance_per_collision": {"rev-vdW-DF2": [0.0, 0.0, 0.0], "r²SCAN+rVV10": [0.0, 0.0, 0.0], "optB88-vdW": [0.0, 0.0, 0.0], "RPBE": [0.0, 0.0, 0.0], "range": [0.0, 0.0, 0.0], "range_without_RPBE": [0.0, 0.0, 0.0]}}}, "in_rev-vdW-DF2": {"apart": {"SiHCl3*": "Cl to 1 Ti (×2); Si to 3 Ti; H to 1 Ti", "Cl*": "Cl to 3 Ti", "SiHCl2*": "Cl to 1 Ti (×2); Si to 3 Ti"}, "along_the_path": {"before": {"eV_against_the_top_on_the_structures_mesh": -0.07, "parting_Cl1–Si2_Å": 2.23, "bonded": "Cl to 1 Ti (×3); Si to 3 Ti"}, "top": {"eV_against_the_top_on_the_structures_mesh": 0.0, "parting_Cl1–Si2_Å": 2.46, "bonded": "Cl to 1 Ti (×3); Si to 3 Ti"}, "after": {"eV_against_the_top_on_the_structures_mesh": -0.07, "parting_Cl1–Si2_Å": 3.03, "bonded": "Cl to 1 Ti (×3); Si to 3 Ti"}}, "at_the_top": {"bonds_to_the_slab_Å": {"Cl1–Ti(s)": [2.39], "Si2–Ti(s)": [2.72, 2.73, 2.92], "Cl4–Ti(s)": [2.51], "Cl5–Ti(s)": [2.4]}, "own_bonds_Å": {"Cl1–Si2": 2.46, "Si2–H3": 1.48, "Si2–Cl4": 2.23, "Si2–Cl5": 2.45}, "bader_charge_e": -1.29, "bader_charges_e": {"Cl1": -0.63, "Si2": 1.28, "H3": -0.59, "Cl4": -0.71, "Cl5": -0.63}, "work_function_eV": {"clean": 4.54, "with_it": 4.81}, "d_band_centre_of_the_bonded_atoms_when_clean_eV": 0.95, "moment_of_the_cell_μB": {"clean": 2.07, "with_it": 1.44}, "largest_move_of_a_slab_atom_Å": 0.21, "wavenumbers_cm-1": "31 59 78 85 86 124 164 175 230 262 275 341 676 887 2198", "structure_Å": "Cl1 0.00 0.00 2.28; Si2 0.66 2.36 2.04; H3 1.07 2.11 3.44; Cl4 -1.24 3.46 2.48; Cl5 2.35 4.11 2.29; Ti(s) 0.46 0.57 0.00; Ti(s) -1.13 3.38 -0.03; Ti(s) 2.11 3.41 0.00"}}, "doubts": ["Some of these results are doubtful; see the notes after them."], "notes_on_the_results": {"doubts": ["SiHCl3* has no spin in r²SCAN+rVV10, which would make the slab a stronger magnet. Its energy includes rev-vdW-DF2's change with spin less the clean slab's, of -0.01 eV.", "SiHCl3* had the program's warning on its electronic state: unconfirmed state.", "Cl* has no spin in r²SCAN+rVV10, which would make the slab a stronger magnet. Its energy includes rev-vdW-DF2's change with spin less the clean slab's, of -0.03 eV.", "Cl* had the program's warning on its electronic state: unconfirmed state.", "SiHCl2* has no spin in r²SCAN+rVV10, which would make the slab a stronger magnet. Its energy includes rev-vdW-DF2's change with spin less the clean slab's, of -0.01 eV.", "SiHCl2* had the program's warning on its electronic state: unconfirmed state.", "On a rigid slab the saddle has no imaginary mode, so its lowest one is left out of the rates.", "The top has no spin in r²SCAN+rVV10, which would make the slab a stronger magnet. Its energy includes rev-vdW-DF2's change with spin less the clean slab's, of -0.01 eV.", "The top had the program's warning on its electronic state: unconfirmed state.", "On PET-MAD the molecule broke as it landed in 16 of 112 tries, so it probably also has a faster way to split than this one."]}, "run_times": ["a search for a fragment's poses with the learned potential PET-MAD (95 atoms): 783 s on 16 vCPUs (AMD EPYC).", "a search for a step's saddles with the learned potential PET-MAD (95 atoms): 1,166 s on 16 vCPUs (AMD EPYC).", "rev-vdW-DF2 search for a saddle and its ends in our DFT code, with the learned potential PET-MAD choosing the steps, 3 runs (95 atoms): 2,078 to 2,152 s each on 16 vCPUs (AMD EPYC, Intel Xeon).", "rev-vdW-DF2 relaxation of a slab in our DFT code (90 atoms): 360 s on 16 vCPUs (AMD EPYC).", "rev-vdW-DF2 single point on a slab in our DFT code, with a search for lower electronic states, 5 runs (90 to 95 atoms): 38 to 9,352 s each on 16 vCPUs (AMD EPYC, Intel Xeon).", "r²SCAN+rVV10 single point on a slab in our DFT code, with a search for lower electronic states, 2 runs (90 to 95 atoms): 198 to 334 s each on 16 vCPUs (AMD EPYC, Intel Xeon).", "optB88-vdW single point on a slab in our DFT code, with a search for lower electronic states, 2 runs (90 to 95 atoms): 889 to 2,607 s each on 16 vCPUs (AMD EPYC).", "RPBE single point on a slab in our DFT code, with a search for lower electronic states, 2 runs (90 to 95 atoms): 878 to 1,175 s each on 16 vCPUs (AMD EPYC).", "searches for saddles and their ends with a learned potential, and not DFT (95 atoms): 32 s on one shared H100.", "rev-vdW-DF2 force constants of an adsorbate by finite differences in our DFT code (95 atoms): 1,153 s on 16 vCPUs (AMD EPYC)."]}